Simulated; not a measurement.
{"formula": "La5Sn4", "space_group": "Pnma", "property": "electric field gradients and quadrupole couplings", "method": {"name": "r²SCAN", "program": "dft", "known_error": "In our tests on 74 crystals, none a known magnet or with a U, 83 quadrupole couplings lay typically 10% from the measured ones, but small ones can be far off, and in four salts with nearly degenerate d orbitals Fe's Mössbauer splittings were mostly 1.6 to 3 times too large."}, "notes": ["The gradients are for atoms at rest. Vzz is the tensor's principal value of largest size. A coupling is the size of eQVzz/h, for the isotope's tabulated quadrupole moment Q (Stone, IAEA, INDC(NDS)-0833, 2021). A site's number counts its element's sites in the structure's order.", "Spin–orbit coupling is left out, which can move the gradients at and beside Sn. In our tests it moved some heavy elements' by next to nothing, and Bi's in Bi₂Se₃ by over half.", "The gradients are those of the magnetic state, whose order, uneven filling of the orbitals or slight distortion can give a site a gradient or an asymmetry that the structure's symmetry forbids. Where it makes a site's atoms differ, the largest is given. An NQR line leaves out the hyperfine field of that order, which would split it.", "The remaining notes are on the crystal's structure and ground state.", "r²SCAN can give a metal moments that are too large, or that the real one lacks, and can choose the wrong order."], "caution": "Some of these results are doubtful; see the notes after them.", "values": {"sites": {"La1": {"Vzz_1e21_V_per_m2": -1.87, "asymmetry": 0.75, "Vzz_axis": "along b (towards a neighbouring Sn)", "isotope": "139La", "quadrupole_coupling_size_MHz": 9.32, "highest_NQR_line_MHz": 1.88}, "La2": {"Vzz_1e21_V_per_m2": 7.35, "asymmetry": 0.28, "Vzz_axis": "at 73° to its shortest bond (to Sn)", "isotope": "139La", "quadrupole_coupling_size_MHz": 36.6, "highest_NQR_line_MHz": 7.78}, "La3": {"Vzz_1e21_V_per_m2": 6.06, "asymmetry": 0.53, "Vzz_axis": "at 62° to its shortest bond (to Sn)", "isotope": "139La", "quadrupole_coupling_size_MHz": 30.2, "highest_NQR_line_MHz": 6.29}, "Sn1": {"Vzz_1e21_V_per_m2": 17.4, "asymmetry": 0.11}, "Sn2": {"Vzz_1e21_V_per_m2": 17.2, "asymmetry": 0.1}, "Sn3": {"Vzz_1e21_V_per_m2": 6.94, "asymmetry": 0.86}}}, "structure": {"cell": {"a": 8.573, "b": 16.369, "c": 8.65}, "sites": [["La", "4c", 0.2181, 0.25, 0.003], ["La", "8d", 0.0376, 0.1031, 0.6777], ["La", "8d", 0.1104, 0.6153, 0.8378], ["Sn", "4c", 0.092, 0.25, 0.3861], ["Sn", "4c", 0.3373, 0.25, 0.6348], ["Sn", "8d", 0.2276, 0.045, 0.026]], "relaxed_in": "r²SCAN", "starting_structure": "a calculated one from the Materials Project"}, "ground_state": {"method": "r²SCAN", "program": "dft", "energy_above_hull_meV_per_atom": 0, "magnetic_order": "ferromagnetic", "kind_of_order_is_decided_in_this_method": false}, "notes_on_the_results": {"notes": ["At Sn1, Sn2 and Sn3, a coarser mesh of k-points may change the gradient by up to a quarter, or by 0.04 × 10²¹ V/m² where it is small.", "Where the asymmetry is near 1, Vzz's sign and axis say little.", "The remaining notes are on the crystal's structure and ground state.", "The magnetic order is undecided, since a rougher run with opposed spins, which are slight within the atomic spheres, ended near or below parallel spins and wasn't followed up."]}, "run_times": {"this_property": ["r²SCAN single point with electric field gradients, 2 runs (36 atoms, spin-polarised): 2.5 min (48 k-points) and 4.6 min (90 k-points) on 16 vCPUs (AMD EPYC)."]}}